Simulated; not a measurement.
{"material": "A free film of wurtzite (P6₃mc) AlN with (0001) faces, 2 layers of cations thick, in a 2×2 cell, at its crystal's own lattice, with 3 × (F⁻ added on the polarisation's positive face and H⁺ added on its negative one) in the cell", "series": ["A free film of wurtzite (P6₃mc) AlN with (0001) faces, 2 layers of cations thick, in a 2×2 cell, at its crystal's own lattice. What changes is what cancels the polarisation's bound charge.", "A free film of a compound in the phase wurtzite (P6₃mc) with (0001) faces, 2 layers of cations thick, in a 2×2 cell, at its crystal's own lattice, with 3 × (F⁻ added on the polarisation's positive face and H⁺ added on its negative one) in the cell. What changes is the compound.", "A free film of wurtzite (P6₃mc) AlN with (0001) faces, in a 2×2 cell, at its crystal's own lattice, with 3 × (F⁻ added on the polarisation's positive face and H⁺ added on its negative one) in the cell. What changes is the thickness."], "method": "Plane-wave PAW DFT in VASP 6.6.1, with static nuclei and a 600 eV cutoff, on a neutral periodic film of Al8N8F3H3 with 14 Å of vacuum and a dipole correction. It was cut from the crystal's r²SCAN+rVV10 structure (indexed on a cell of 3.102, 3.102 and 4.970 Å at 90.0°, 90.0° and 120.0°), with a face of 6.203 × 6.203 Å at 60.0°. Energies are on a 3×3 k-mesh. Levels are on a 2×2 one with Γ, which can miss a band's edge, and so are HSE06's energies, as differences from r²SCAN+rVV10's. One-shot HSE06 is HSE06's energy and levels on r²SCAN+rVV10's orbitals, without self-consistency. There is no vibrational energy, substrate or electrode. The learned potential PET-MAD, with an electrostatic term of ours, relaxed 858 arrangements of a face on 1 cut of the crystal, with the inside held, and then 29 whole films. It also relaxed 9 starts made from the forms that like films take at another thickness or strain, in a smaller cell or in a like compound. With steps from PET-MAD, r²SCAN+rVV10 relaxed 7 structures, and this is the lowest that keeps the phase. The others ended +0.06, +0.09, +0.13, +0.16, +0.31 and +0.31 eV from it. No larger cell was searched, and no other phase unless this film or a like one fell into it. Its cations were cut only as they can be in the face's smallest cell. Every atom was free, with no symmetry. The other functionals' values are single points on that structure and on its crystal's. By our own marks, a film keeps its phase if at most a twentieth of its middle layers' bonds break, as few are new, and as vectors they lie within 0.28 Å of the crystal's on average. A bond that moves by over 1.2 Å counts as broken.", "known_errors": ["We have no measured energy for this sort of ending.", "The crystals' ionisation energies in HSE06, one-shot or self-consistent, against 9 from photoemission on oxides and GaN: 7% off on average (our mark is 10%), and 3 are too large in size; the changes between them are 71% off (mark 50%), and 24 of 27 go the right way. This missed our marks.", "A search with twice the effort, from another seed, found a lower form, by over 0.02 J/m², in 3 of 34 films with an ending or moved ions that keep their phase. The largest gain was 0.09 J/m², or 8% of their mean surface energy.", "The records give the forms so found, but a film with no such start may have missed as much.", "With hydrogen on the faces, the levels depend on which of several nearly tied arrangements is lowest. In 33 of our first 94 watered films with several forms, those within 0.1 eV of each other differed by over 0.5 eV in the vacuum's step, and by up to 1.9 eV, or 30% of an ionisation energy.", "In PBEsol, Quantum ESPRESSO's energies for each area differ from VASP's by 1.1% on average, in 82 of our bare films.", "On average over the 39 of our bare AlN films that had both, one-shot HSE06 differs from self-consistent HSE06 by 0.2% in the energy for each area, +0.12 eV (+1.9%) in the ionisation energy and +0.01 eV (+0.3%) in the gap."], "doubts": ["Some of these results are doubtful; see the notes after them."], "thickness_at_the_crystal's_density_nm": 0.5, "r²SCAN+rVV10_phase": "Of the 16 bonds that its middle has as cut, it has broken 0, and it has made 0 new. As vectors they lie 0.18 Å from the crystal's. The coordination there is 3.7. So it keeps its phase.", "energies": {"about": "The film's energy over that of its crystal and the gases, for the area of its two faces, so it's their mean. The cell takes up 3 HF, as free molecules at 0 K.", "surface_energy_J_per_m2": {"r²SCAN+rVV10": -0.061, "r²SCAN": -0.186, "PBEsol": -0.083, "LDA": -0.139, "one-shot HSE06": -0.123, "HSE06": -0.127}, "the_compound's_usual_phase": "wurtzite (P6₃mc)", "the_film's_energy_over_that_phase's_crystal_and_the_gases_meV_per_cation": {"r²SCAN+rVV10": -31.8, "r²SCAN": -96.7, "PBEsol": -42.9, "LDA": -72.3, "one-shot HSE06": -64.0, "HSE06": -66.2}, "energy_of_the_change_from_the_bare_film_eV": {"for": "each pair of charges", "r²SCAN+rVV10": -2.31, "r²SCAN": -2.235, "PBEsol": -2.08, "LDA": -2.246, "one-shot HSE06": -2.022, "HSE06": -2.025, "methods_agree_on_the_sign": "yes"}}, "r²SCAN+rVV10_stress": {"about": "The film's stress beyond its crystal's, as the mean of its two faces. It's positive where a face would shrink, and x is along the cell's first axis.", "surface_stress_N_per_m": {"xx": -0.42, "yy": -0.41, "xy": 0.0}}, "r²SCAN+rVV10_polarisation": {"the_crystal's_bound_charge_by_formal_charges": "2.84 e on each face of the cell (136 μC/cm²), positive on the top", "opposite_charge_of_the_moved_ions_e": 3, "cations'_mean_shift_against_the_anions_along_x_y_and_the_normal_A": {"in_the_crystal": [0.0, 0.0, 0.588], "in_the_film's_middle": [0.0, 0.0, 0.578]}, "about_that_shift": "The film's is only rough, and can be about 0.1 Å off. It's taken from the anions that are bonded to its middle cations, so it weighs them unevenly and takes in the next layers too."}, "levels_eV": {"the_top's_vacuum_over_the_bottom's": {"r²SCAN+rVV10": 6.97, "r²SCAN": 7.0, "PBEsol": 6.72, "LDA": 6.79, "HSE06": 7.17}, "about_the_edges": "Against the vacuum beside each face. The film's own edges are its last filled and first empty levels, wherever in the film they lie. The crystal's edges are those of the bulk, placed by the mean potential at the middle layers' cations, so they leave out surface states and confinement.", "the_film's_own_edges": {"r²SCAN+rVV10": {"top": {"ionisation_energy": 10.96, "electron_affinity": 7.64}, "bottom": {"ionisation_energy": 3.98, "electron_affinity": 0.67}, "gap": 3.32}, "one-shot HSE06": {"top": {"ionisation_energy": 11.6, "electron_affinity": 7.7}, "bottom": {"ionisation_energy": 4.63, "electron_affinity": 0.72}, "gap": 3.91}, "HSE06": {"top": {"ionisation_energy": 11.68, "electron_affinity": 7.88}, "bottom": {"ionisation_energy": 4.52, "electron_affinity": 0.71}, "gap": 3.81}}, "the_crystal's_edges": {"r²SCAN+rVV10": {"top": {"ionisation_energy": 10.98, "electron_affinity": 6.06}, "bottom": {"ionisation_energy": 4.0, "electron_affinity": -0.91}, "gap": 4.91}, "one-shot HSE06": {"top": {"ionisation_energy": 11.54, "electron_affinity": 5.95}, "bottom": {"ionisation_energy": 4.57, "electron_affinity": -1.03}, "gap": 5.6}, "HSE06": {"top": {"ionisation_energy": 11.65, "electron_affinity": 6.01}, "bottom": {"ionisation_energy": 4.48, "electron_affinity": -1.16}, "gap": 5.64}}}, "r²SCAN+rVV10_structure": {"about": "Coordinations are Hoppe's effective ones, with their weighted bond lengths. An anion's charge is Bader's, with its hydrogens'. A face's anions are those down to 1.2 Å under its outer layer of cations.", "space_group_within_0.05_A": "P3", "its_cut_leaves_two_like_faces": false, "the_crystal": {"coordination": 4.0, "bond_A": 1.888, "bader_charge_e": 2.42, "anions": ["8 N on 4 cations at 1.89 Å, -2.42 e"]}, "layers_of_cations_from_the_top": {"coordination": [3.5, 4.0], "bond_A": [1.811, 1.873], "bader_charge_e": [2.43, 2.41]}, "spacings_between_them_A": [2.428], "their_changes_from_the_crystal's_percent": [-2.3], "each_face's_anions_and_any_foreign_ones_inside": {"top": ["3 F on 1 cation at 1.63 Å, -0.83 e", "4 N on 4 cations at 1.89 Å, -2.39 e"], "bottom": ["1 N on 3 cations at 1.82 Å, -2.40 e", "3 NH on 3 cations at 1.90 Å, -1.64 e"]}, "cell_A": [[6.203, 0.0, 0.0], [3.102, 5.372, 0.0], [0.0, 0.0, 19.9]], "fractional_positions": {"F": "0.6768 0.1640 0.6475; 0.6710 0.6599 0.6475; 0.1670 0.1691 0.6474", "Al": "0.6726 0.1641 0.5655; 0.6721 0.6632 0.5654; 0.1713 0.1645 0.5654; 0.1721 0.6640 0.5353; 0.8387 0.3306 0.4373; 0.8393 0.8303 0.4355; 0.3384 0.3313 0.4355; 0.3383 0.8305 0.4354", "N": "0.8291 0.8351 0.5297; 0.3438 0.3211 0.5297; 0.3433 0.8358 0.5296; 0.8386 0.3306 0.5291; 0.1720 0.6640 0.4187; 0.6723 0.1642 0.4039; 0.6722 0.6635 0.4039; 0.1715 0.1644 0.4038", "H": "0.6740 0.1654 0.3526; 0.6738 0.6605 0.3526; 0.1685 0.1660 0.3525"}}, "notes_on_the_results": {"doubts": ["Its polar shift is only rough, and can be off by up to 40% of the crystal's. It's taken from its middle cations' bonded anions alone, as the film is too thin or too rearranged for their whole cages.", "The bare film leaves this phase, so the energy of the change from it includes that, and is only rough. "]}, "run_times": ["a crystal's r²SCAN+rVV10 relaxation in VASP, with steps from PET-MAD, 4 runs (2 to 4 atoms): 84 to 162 s each on 8 vCPUs (AMD EPYC).", "a search of the faces with the learned potential PET-MAD, 5 runs (4 to 22 atoms): 108 to 376 s each on 16 vCPUs (AMD EPYC, Intel Xeon).", "a film's r²SCAN+rVV10 relaxation in VASP, with steps from PET-MAD, 7 runs (22 atoms): 238 to 913 s each on 16 vCPUs (AMD EPYC, Intel Xeon).", "relaxations with the learned potential PET-MAD, 5 runs (4 to 22 atoms): 20 to 73 s each on 8 vCPUs (AMD EPYC, Intel Xeon).", "a film's single points in VASP, in r²SCAN+rVV10, r²SCAN, PBEsol and the LDA, with Bader's charges by critic2 (22 atoms): 387 s on 16 vCPUs (AMD EPYC).", "a film's one-shot HSE06 single point in VASP, after one in r²SCAN+rVV10 (22 atoms): 130 s on 16 vCPUs (Intel Xeon).", "a film's HSE06 single point in VASP, after one in r²SCAN+rVV10 (22 atoms): 304 s on 16 vCPUs (Intel Xeon).", "a crystal's single points in VASP, in r²SCAN+rVV10, r²SCAN, PBEsol and the LDA, with Bader's charges by critic2, 3 runs (4 to 16 atoms): 78 to 229 s each on 8 vCPUs (AMD EPYC).", "a crystal's one-shot HSE06 single point in VASP, after one in r²SCAN+rVV10, 3 runs (4 to 16 atoms): 40 to 93 s each on 8 vCPUs (AMD EPYC).", "a crystal's HSE06 single point in VASP, after one in r²SCAN+rVV10 (16 atoms): 180 s on 32 vCPUs (AMD EPYC).", "a crystal's HSE06 single point in VASP, after one in r²SCAN+rVV10, 2 runs (4 atoms): 76 to 232 s each on 16 vCPUs (AMD EPYC, Intel Xeon).", "a film's r²SCAN+rVV10 relaxation in VASP, with steps from PET-MAD, 4 runs (4 atoms): 139 to 697 s each on 8 vCPUs (AMD EPYC, Intel Xeon).", "a film's single points in VASP, in r²SCAN+rVV10, r²SCAN, PBEsol and the LDA, with Bader's charges by critic2 (4 atoms): 154 s on 8 vCPUs (AMD EPYC).", "a film's one-shot HSE06 single point in VASP, after one in r²SCAN+rVV10 (4 atoms): 56 s on 8 vCPUs (AMD EPYC).", "a film's HSE06 single point in VASP, after one in r²SCAN+rVV10 (4 atoms): 77 s on 8 vCPUs (AMD EPYC).", "a crystal's r²SCAN+rVV10 relaxation in VASP, with steps from PET-MAD (8 atoms): 309 s on 16 vCPUs (AMD EPYC).", "a molecule's r²SCAN+rVV10 relaxation in VASP, and its single points in the other functionals (2 atoms): 496 s on 16 vCPUs (AMD EPYC)."]}